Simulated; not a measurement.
{"formula": "Hg3ZrSe2Cl6", "space_group": "P2_1/c", "property": "dielectric response", "method": {"name": "r²SCAN perturbation theory for the field, and r²SCAN+rVV10 finite displacements for the vibrations, at 0 K", "program": "dft", "known_error": "In our tests against measurements, in r²SCAN, electronic permittivities under 5, in transition metals' compounds, were typically 10% off (4 crystals), and static ones under 20 were 4% off (85, mostly measured at room temperature)."}, "notes": ["The indices and the reflectance, at normal incidence, hold well below the gap and above the vibrations, and the polarisability is by Clausius and Mossotti's relation. A single permittivity is a mean over directions, and the single index and the reflectance follow from the mean electronic permittivity. The principal indices are listed lowest first, and the birefringence is their spread.", "Tensors have x along a and y in the plane of a and b, and a Born tensor is that of the atom at its site's listed position, with a row for each direction of the field. An element's sites are numbered in the structure's order.", "The listed frequencies are harmonic, at Γ and transverse, with each degenerate set given once. Stability away from Γ wasn't calculated.", "The values leave out spin–orbit coupling.", "The remaining notes are on the crystal's structure and ground state.", "The gap of a halide in r²SCAN+rVV10 is typically 25 to 35% too narrow, by our tests."], "values": {"static_permittivity": 12.6, "electronic_permittivity": 4.72, "ionic_permittivity": 7.87, "refractive_index": 2.17, "principal_refractive_indices": [2.028, 2.237, 2.249], "birefringence": 0.22, "reflectance_below_the_gap": 0.137, "electronic_polarisability_Å3_per_formula_unit": 42.7, "static_permittivity_tensor": [[13.9, 0, 0.2], [0, 12.3, 0], [0.2, 0, 11.7]], "electronic_permittivity_tensor": [[4.12, 0, -0.08], [0, 5.06, 0], [-0.08, 0, 5.0]], "born_charges_e": [{"site": "Hg1", "mean": 2.03, "tensor": [[1.6, -0.08, -0.3], [0.16, 1.92, -0.15], [0.55, -0.14, 2.56]]}, {"site": "Hg2", "mean": 1.83, "tensor": [[1.47, 0.13, 0.1], [-0.59, 2.3, 0.38], [-0.45, 0.34, 1.72]]}, {"site": "Zr", "mean": 5.45, "tensor": [[5.8, -0.44, -0.18], [0.39, 5.24, -0.08], [0.26, -0.09, 5.31]]}, {"site": "Se", "mean": -0.82, "tensor": [[-0.11, 0.05, 0.04], [0.15, -1.25, 0.01], [0.08, -0.1, -1.11]]}, {"site": "Cl1", "mean": -1.61, "tensor": [[-2.02, 0.98, -0.59], [1.04, -1.48, 0.13], [-0.63, 0.14, -1.33]]}, {"site": "Cl2", "mean": -1.57, "tensor": [[-1.54, 0.16, 0.98], [0.08, -1.04, -0.27], [0.89, -0.26, -2.12]]}, {"site": "Cl3", "mean": -1.57, "tensor": [[-1.5, -0.81, -0.29], [-0.75, -2.11, -0.46], [-0.29, -0.44, -1.1]]}], "infrared_active_frequencies_cm-1": [27, 30, 32, 34, 39, 44, 48, 57, 57, 60, 62, 67, 69, 71, 87, 91, 95, 97, 99, 123, 124, 134, 137, 149, 150, 156, 160, 174, 189, 222, 223, 232, 232, 272, 273, 278, 279, 286, 313], "permittivity_that_each_adds": [0.02, 0.06, 0.1, 0.13, 0.01, 0.29, 1.46, 1.23, 0.16, 0.52, 0.68, 0.11, 0.1, 0.11, 0.23, 0.04, 0.02, 0.01, 0.24, 0.08, 0.05, 0.17, 0.01, 0.22, 0.0, 0.22, 0.04, 0.01, 0.0, 0.03, 0.02, 0.1, 0.08, 0.14, 0.23, 0.27, 0.43, 0.22, 0.0], "other_optical_frequencies_cm-1": [26, 27, 32, 53, 55, 66, 67, 76, 78, 83, 90, 92, 146, 148, 153, 155, 158, 159, 163, 179, 187, 189, 229, 230, 246, 250, 253, 256, 323, 325], "highest_polar_longitudinal_frequency_cm-1": 333}, "structure": {"cell": {"a": 6.549, "b": 7.509, "c": 13.154, "beta": 92.37}, "sites": [["Hg", "2a", 0, 0, 0], ["Hg", "4e", 0.0039, 0.1984, 0.264], ["Zr", "2d", 0.5, 0, 0.5], ["Se", "4e", 0.1885, 0.5394, 0.6699], ["Cl", "4e", 0.1784, 0.6468, 0.9411], ["Cl", "4e", 0.3508, 0.0564, 0.6666], ["Cl", "4e", 0.3637, 0.2148, 0.9319]], "relaxed_in": "r²SCAN+rVV10", "starting_structure": "a measured one from the Crystallography Open Database"}, "ground_state": {"method": "r²SCAN+rVV10", "program": "dft", "energy_above_hull_meV_per_atom": 0, "magnetic_order": "none"}, "notes_on_the_results": {"notes": ["Light that passes straight through the layers has indices of 2.236 and 2.249, which differ by 0.012.", "For a field straight across the layers the static permittivity is 13.9. Of the 7.87 that the ions add to the mean permittivity, 1.46 comes from the vibration at 48 cm⁻¹ (kinetic energy 55% Cl, 31% Hg and 12% Zr), 1.23 from that at 57 cm⁻¹ (54% Cl, 26% Hg and 18% Zr) and 0.68 from that at 62 cm⁻¹ (51% Cl, 22% Hg and 22% Zr). The lowest vibration that adds 0.1 or more is at 32 cm⁻¹ (94% Hg), and adds 0.10. The polar vibrations' mean frequency, weighted by what each adds and taken over inverse squares, is 64 cm⁻¹.", "The lowest optical vibration's kinetic energy is 91% Hg, and the highest one's 100% Cl.", "The structure's symmetry forbids piezoelectricity."]}, "run_times": {"this_property": ["r²SCAN+rVV10 finite-difference Γ-point phonons with their ground state (24 atoms, 18 k-points): 4.0 min on 16 vCPUs (AMD EPYC).", "r²SCAN DFPT permittivity and Born charges with their ground state (24 atoms, 18 k-points, further k-points of its own for the field's response): 1.7 min on 4 vCPUs (Intel Xeon 6975P-C).", "Together these used 71 vCPU-minutes."]}}